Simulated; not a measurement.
{"formula": "Ca3TeO4Br2", "space_group": "Amm2", "property": "spin–orbit splittings at the band edges", "method": {"name": "r²SCAN with spin–orbit coupling", "program": "dft", "known_error": "In our tests on 11 semiconductors with no atom heavier than tellurium, r²SCAN's split-off energies were typically 5% under the measured ones (in Carrier and Wei, arXiv:cond-mat/0403409), while its gaps are usually too narrow, and its spin splittings have had only one test against measurement (Sakano et al., arXiv:1205.3005)."}, "notes": ["The bands, and so the gap, were made self-consistent with spin–orbit coupling, with no atom moved.", "Coordinates of k are in the reciprocal axes of the conventional cell.", "The remaining notes are on the crystal's structure and ground state.", "The gap in r²SCAN is typically 20 to 30% too narrow, by our tests."], "values": {"r²SCAN_gap_without_the_coupling_eV": 4.07, "r²SCAN_gap_with_the_coupling_eV": 4.04, "valence_top_at": "near k = (0.5, 0.45, 0)", "conduction_bottom_at": "near k = (0.01, 0.01, 0.01)", "valence_spin_splitting_meV": 17, "conduction_spin_splitting_meV": 4, "conduction_spin_splitting_coefficient_α_eV_Å": 0.16}, "structure": {"cell": {"a": 5.499, "b": 5.511, "c": 12.599}, "sites": [["Ca", "2a", 0, 0, 0], ["Ca", "2a", 0, 0, 0.325], ["Ca", "2b", 0.5, 0, 0.504], ["Te", "2b", 0.5, 0, 0.8449], ["Br", "2a", 0, 0, 0.637], ["Br", "2b", 0.5, 0, 0.1494], ["O", "8f", 0.2655, 0.2346, 0.9059]], "relaxed_in": "r²SCAN", "starting_structure": "a calculated one, made by putting other elements into a structure from the Materials Project or the Crystallography Open Database and relaxing it with the learned potential PET-OMat"}, "ground_state": {"method": "r²SCAN", "program": "dft", "energy_above_hull_meV_per_atom": 0, "magnetic_order": "none"}, "notes_on_the_results": {"notes": ["Without the coupling, neither edge is a threefold level that lies clear of the other bands, so no split-off energy is given.", "Spins at the valence edge: the band's two branches lie 17 meV apart, with their spins along [1 0 0]. The edge is a valley away from the k-points at which time reversal makes them meet, so it has no linear coefficient. Of such points the band comes nearest to the edge at the zone-boundary point k = (0.5, 0.5, 0.5), 37 meV lower, near which its branches part by 2αk, with α of 0.06 eV Å roughly across [0 3 −1] and next to nothing along it.", "Spins at the conduction edge: the band's two branches lie 3.6 meV apart. The edge lies 0.013 Å⁻¹ from Γ, where time reversal makes them meet, and under 1 meV lower than the band there. Near Γ they part by 2αk, with a linear coefficient α of 0.16 eV Å across [0 0 1] and next to nothing along it. The spins circle round the point at right angles to k, in Rashba's pattern. Their component along any one axis makes up at most 52% of their squared length, with each direction of k weighted by its splitting squared. Rashba's pattern makes up 100% of the spins' squared length, with the same weights."]}, "run_times": {"this_property": ["r²SCAN+SOC single point with band energies (10 atoms, 48 k-points, with a search for the band edges over many further k-points): 39 s on 16 vCPUs (Intel Xeon)."]}}